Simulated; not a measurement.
{"formula": "LaBi3O4Cl4", "space_group": "Amm2", "property": "electric field gradients and quadrupole couplings", "method": {"name": "r²SCAN", "program": "dft", "known_error": "In our tests on 74 crystals, 83 quadrupole couplings of various elements lay typically 10% from the measured ones, and within 25% four times in five, though small ones can be far off."}, "notes": ["The gradients are for atoms at rest. Vzz is the tensor's principal value of largest size. A coupling is the size of eQVzz/h, for the isotope's tabulated quadrupole moment Q (Stone, IAEA, INDC(NDS)-0833, 2021, and for Bi arXiv:2503.19488). A site's number counts its element's sites in the structure's order. The gradients are calculated with harder PAW data than usual, which can change the gradients at elements other than Bi by about a tenth.", "Spin–orbit coupling is left out, which can move the gradients at and beside Bi. In our tests it moved some heavy elements' by next to nothing, and Bi's in Bi₂Se₃ by over half.", "The remaining notes are on the crystal's structure and ground state.", "With spin–orbit coupling a gap in r²SCAN is usually too narrow, so it needn't be nearer the real one than the gap without."], "caution": "Some of these results are doubtful; see the notes after them.", "values": {"sites": {"La": {"Vzz_1e21_V_per_m2": -3.59, "asymmetry": 0.35, "isotope": "139La", "quadrupole_coupling_size_MHz": 17.9, "highest_NQR_line_MHz": 3.79}, "Bi1": {"Vzz_1e21_V_per_m2": -23.3, "asymmetry": 0.65, "Vzz_axis": "along c", "isotope": "209Bi", "quadrupole_coupling_size_MHz": 237, "highest_NQR_line_MHz": 38.2}, "Bi2": {"Vzz_1e21_V_per_m2": -14.5, "asymmetry": 0.02, "Vzz_axis": "at 40° to its shortest bond (to O)", "isotope": "209Bi", "quadrupole_coupling_size_MHz": 148, "highest_NQR_line_MHz": 24.7}, "O1": {"Vzz_1e21_V_per_m2": -1.09, "asymmetry": 0.52, "isotope": "17O", "quadrupole_coupling_size_MHz": 0.673, "highest_NQR_line_MHz": 0.193}, "O2": {"Vzz_1e21_V_per_m2": -5.34, "asymmetry": 0.98, "isotope": "17O", "quadrupole_coupling_size_MHz": 3.3, "highest_NQR_line_MHz": 0.877}, "O3": {"Vzz_1e21_V_per_m2": -4.45, "asymmetry": 0.09, "isotope": "17O", "quadrupole_coupling_size_MHz": 2.75, "highest_NQR_line_MHz": 0.824}, "Cl1": {"Vzz_1e21_V_per_m2": -0.28, "asymmetry": 0.96, "isotope": "35Cl", "quadrupole_coupling_size_MHz": 0.546, "highest_NQR_line_MHz": 0.312}, "Cl2": {"Vzz_1e21_V_per_m2": -3.53, "asymmetry": 0.17, "isotope": "35Cl", "quadrupole_coupling_size_MHz": 6.98, "highest_NQR_line_MHz": 3.51}, "Cl3": {"Vzz_1e21_V_per_m2": -2.93, "asymmetry": 0.09, "isotope": "35Cl", "quadrupole_coupling_size_MHz": 5.79, "highest_NQR_line_MHz": 2.9}}}, "structure": {"cell": {"a": 3.96, "b": 7.894, "c": 14.75}, "sites": [["La", "2a", 0, 0, 0], ["Bi", "2a", 0, 0, 0.4808], ["Bi", "4e", 0.5, 0.244, 0.8206], ["O", "2b", 0.5, 0, 0.402], ["O", "2b", 0.5, 0, 0.9033], ["O", "4d", 0, 0.2422, 0.4016], ["Cl", "2a", 0, 0, 0.2208], ["Cl", "2a", 0, 0, 0.7275], ["Cl", "4e", 0.5, 0.244, 0.0776]], "relaxed_in": "r²SCAN", "starting_structure": "a calculated one, made by putting other elements into a structure from the Materials Project or the Crystallography Open Database and relaxing it with the learned potential PET-OMat"}, "ground_state": {"method": "r²SCAN", "program": "dft", "energy_above_hull_meV_per_atom": 5, "magnetic_order": "none"}, "notes_on_the_results": {"notes": ["By Löwdin's projections, Bi1's p orbital along the axis of Vzz holds 0.63 electrons, and the two across it 0.53 each on average; Bi2's p orbital along the axis of Vzz holds 0.58 electrons, and the two across it 0.54 each on average. These counts move charge from anions to cations, so they compare only between sites with like neighbours, and to about 0.03 electron. In our tests an imbalance of under 0.2 electron followed the gradient poorly.", "Where the asymmetry is near 1, Vzz's sign and axis say little.", "The remaining notes are on the crystal's structure and ground state.", "Without spin–orbit coupling, a wide gap in r²SCAN of an oxide of Bi is typically within about 10% of the measured edge of absorption."]}, "run_times": {"this_property": ["r²SCAN single point with electric field gradients (12 atoms, 168 k-points, 800 eV cutoff): 1.8 min on 4 vCPUs (Intel Xeon).", "r²SCAN single point (12 atoms, 168 k-points): 51 s on 4 vCPUs (Intel Xeon).", "Together these used 11 vCPU-minutes."]}}